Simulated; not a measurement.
{"molecule": "MoF2Cl2", "what": "The cross section and rate for the ionisation of dichlorodifluoromolybdenum by electrons, with its polarisability, in the gas", "formula": "Cl2F2Mo", "about": "Each species is calculated as one molecule in vacuum, in its lowest form found. Molecules are chosen to fill series, and some have never been made.", "series": ["The ions of MF2Cl2, in the gas", "The ions of MoCl2X2, in the gas", "The ions of MoF2X2, in the gas", "The ions of MoFₙCl2, in the gas", "The ions of MoF₄₋ₙClₙ, in the gas", "The ions of MoF2Clₙ, in the gas"], "method": {"structure": "The lowest form found of the neutral, a triplet, from starts that the learned potential OrbMol-v2 proposed. It was relaxed in ωB97X-D3(BJ), in PySCF.", "cross_section": "The binary-encounter-Bethe (BEB) model of Kim and Rudd (Phys. Rev. A 50, 3954), a formula with no fitted constant, on the binding and kinetic energies of Hartree–Fock orbitals from PySCF 2.15.1. Those are in def2-TZVP. The level with the largest share (76%) of the orbital that ωB97X-D3(BJ)'s ion lacks is moved to ωB97M-V's vertical ionisation energy, as is any that lies above that, and the others keep Hartree–Fock's energies, which are often too deep. The rates depend strongly on those levels, so they're rougher than the peak. It's the total over all the ions that a collision gives, but leaves out excitation followed by autoionisation. Orbitals of like energies are listed together. Atoms beyond Ne have that basis uncontracted, and SBKJC core potentials, after Huo and Kim (Chem. Phys. Lett. 319, 576). Ionisation from those cores is left out.", "on_G₀W₀'s_levels": "The same sum, on ωB97X-D3(BJ)'s orbitals in that basis, with their binding energies from PySCF's G₀W₀ (density-fitted, by analytic continuation), and with no level moved. Each estimates a band of the photoelectron spectrum, without spin–orbit coupling, though beyond about 20 eV a real band often breaks up into satellites. Levels that DFT puts deeper than 40 eV only keep DFT's energies, and are marked so. A level's make-up is Löwdin's, in the free atoms' orbitals. Each spin has levels of its own, which only roughly stand for the ion's multiplets.", "dipole_and_polarisability": "ωB97M-V without its VV10 term, in PySCF, with all electrons in x2c-TZVPPall and diffuse functions. The polarisability is the electronic part alone, from the dipole in small static fields."}, "checks_against_measurements": ["On 1 measured peak cross section of a transition metal's compound, BEB on Hartree–Fock's levels is off by 0.30 Å² (2.0%), but that is too few to judge. BEB on G₀W₀'s levels is off by 9.7%.", "The rates, and the cross sections away from the peak, aren't checked.", "On 23 measured first photoelectron bands of transition metals' compounds (mostly closed shells), G₀W₀ is off by a mean of 0.25 eV (2.6%) and at most 0.7 eV, which passes the limit of 5% that was set beforehand. Their deeper levels aren't checked.", "On 16 measured polarisabilities (of hydrides, halides, three metallocenes and OsO4), ωB97M-V is off by a mean of 0.31 Å³ (3.6%), which passes the limit of 6% that was set beforehand, as do its trends. It had no case like this one, so this counts as unchecked."], "vertical_ionisation_energy_eV": {"ωB97M-V": 9.52, "PBE0-D3(BJ)": 9.39, "r²SCAN-D4": 9.05, "B2GP-PLYP-D3(BJ)": 9.17, "CCSD(T)": 9.3}, "Hartree–Fock_orbitals_[binding_eV,kinetic_eV,electrons]": [[12.1, 47.4, 2, "moved to the ionisation energy"], [13.0, 24.2, 1], [13.5, 24.4, 3], [14.1, 23.4, 2], [15.1, 28.1, 3], [15.2, 31.8, 1], [15.2, 56.3, 1], [16.1, 47.9, 1], [18.0, 80.8, 2], [18.3, 80.5, 3], [18.9, 79.6, 2], [19.3, 80.2, 3], [19.8, 71.0, 2], [30.0, 16.0, 4], [42.7, 106.5, 4], [53.0, 50.7, 2], [53.8, 51.6, 1], [57.2, 50.5, 3], [85.0, 33.2, 1], [88.1, 32.9, 1], [716.0, 1013.4, 4]], "BEB_cross_section_Å²": {"10 eV": 0.0534, "12 eV": 0.291, "15 eV": 0.924, "20 eV": 3.11, "30 eV": 6.78, "50 eV": 10.1, "70 eV": 11.2, "100 eV": 11.3, "200 eV": 9.47, "500 eV": 5.84, "1000 eV": 3.62}, "its_peak": {"eV": 87, "Å²": 11.3}, "BEB_rate_coefficient_for_Maxwellian_electrons_m³_per_s": {"kT = 2 eV": {"value": 1.8e-16, "with_the_methods'_highest_and_lowest_ionisation_energies": [1.8e-16, 2.2e-16]}, "kT = 3 eV": {"value": 1.6e-15, "with_the_methods'_highest_and_lowest_ionisation_energies": [1.6e-15, 1.8e-15]}, "kT = 5 eV": {"value": 1.1e-14, "with_the_methods'_highest_and_lowest_ionisation_energies": [1.1e-14, 1.2e-14]}, "kT = 10 eV": {"value": 6.7e-14, "with_the_methods'_highest_and_lowest_ionisation_energies": [6.7e-14, 6.9e-14]}}, "on_G₀W₀'s_levels": {"G₀W₀_levels_[binding_eV,kinetic_eV,electrons,make-up]": [[9.6, 60.0, 2, "52% Mo 4d, 34% Cl 3p"], [12.1, 25.1, 1, "97% Cl 3p"], [12.5, 28.8, 1, "87% Cl 3p"], [12.6, 25.6, 2, "94% Cl 3p"], [12.9, 26.2, 1, "92% Cl 3p"], [13.0, 40.1, 1, "65% Cl 3p"], [13.2, 25.2, 1, "84% Cl 3p"], [13.8, 34.3, 2, "73% Cl 3p"], [14.0, 27.2, 1, "83% Cl 3p"], [14.1, 36.1, 1, "69% Cl 3p"], [14.2, 30.5, 1, "68% Cl 3p, 21% Mo 4d"], [15.4, 85.3, 2, "98% F 2p"], [15.8, 76.1, 3, "84% F 2p"], [16.2, 76.2, 2, "80% F 2p"], [16.6, 70.3, 1, "69% F 2p, 28% Mo 4d"], [16.9, 79.2, 4, "79% F 2p"], [25.3, 16.1, 4, "91% Cl 3s"], [36.4, 108.3, 4, "90% F 2s"], [47.9, 50.4, 3, "96% Mo 4p", "DFT's"], [49.5, 50.3, 3, "97% Mo 4p", "DFT's"], [75.8, 33.2, 2, "98% Mo 4s", "DFT's"], [674.5, 1012.9, 4, "100% F 1s", "DFT's"]], "BEB_cross_section_Å²": {"10 eV": 0.0348, "12 eV": 0.232, "15 eV": 1.32, "20 eV": 4.21, "30 eV": 8.43, "50 eV": 12.1, "70 eV": 13.2, "100 eV": 13.2, "200 eV": 10.9, "500 eV": 6.67, "1000 eV": 4.11}, "its_peak": {"eV": 84, "Å²": 13.3}, "BEB_rate_coefficient_for_Maxwellian_electrons_m³_per_s": {"kT = 2 eV": 2.1e-16, "kT = 3 eV": 2e-15, "kT = 5 eV": 1.5e-14, "kT = 10 eV": 8.3e-14}, "agreement": "Its first level, at 9.59 eV, is 1% above ωB97M-V's vertical ionisation energy without its spin–orbit shift. Its peak is 17% above that on Hartree–Fock's levels, and its rate at kT = 3 eV is 26% above theirs."}, "in_ωB97M-V": {"dipole_moment_D": 0.3, "mean_polarisability_Å³": 10.2}, "atoms_in_ωB97X-D3(BJ)_Å": "Mo 0.000 0.000 0.000; F 0.652 -1.477 -0.881; F 0.947 1.551 -0.280; Cl -0.105 -0.424 2.190; Cl -2.138 0.320 -0.562", "run_times": ["ωB97X-D3(BJ) relaxations of a neutral species, with its vibrations, and its single points in four functionals and with spin–orbit coupling, and its ions at that structure, its Hartree–Fock orbitals and its dipole in small fields, in PySCF (5 atoms): 1,082 s on 4 vCPUs (AMD EPYC).", "ωB97X-D3(BJ) single points of a neutral and its cation, with the neutral's Hartree–Fock orbitals and G0W0 levels, in PySCF (5 atoms): 130 s on 4 vCPUs (Intel Xeon)."]}